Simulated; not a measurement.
{"formula": "Zr4Zn2S", "space_group": "C2/m", "property": "plasma frequency and Fermi velocity", "method": {"name": "r²SCAN", "program": "The DFT code and BoltzTraP2 26.3.1", "known_error": "In our tests on 28 metals, its plasma frequencies missed the measured ones by 13% in the median and were mostly too high, most of all in the magnets Fe and FeSn, at 1.7 and 2.6 times the measured."}, "notes": ["BoltzTraP2 interpolated the bands from 1130 irreducible k-points. The sums over the Fermi surface are at 300 K, without spin–orbit coupling. The plasma frequency is Drude's, unscreened. All electrons are taken to have one mean free path λ, which isn't calculated. Correlations that make electrons heavier are left out."], "values": {"plasma_frequency_eV": 3.04, "rms_fermi_velocity_1e5_m_per_s": 2.76, "resistivity_times_mean_free_path_1e-16_ohm_m2": 15.8, "lowest_plasma_frequency_eV": 2.62, "highest_plasma_frequency_eV": 3.5, "resistivity_times_mean_free_path_along_best_axis_1e-16_ohm_m2": 12.4, "resistivity_times_mean_free_path_along_worst_axis_1e-16_ohm_m2": 20.2}, "structure": {"cell": {"a": 10.921, "b": 3.77, "c": 7.939, "beta": 123.76}, "sites": [["Zr", "4i", 0.0923, 0, 0.3717], ["Zr", "4i", 0.323, 0, 0.9152], ["Zn", "4i", 0.376, 0, 0.339], ["S", "2a", 0, 0, 0]], "relaxed_in": "r²SCAN", "starting_structure": "a calculated one from the Alexandria database"}, "ground_state": {"method": "r²SCAN", "program": "dft", "energy_above_hull_meV_per_atom": 33, "magnetic_order": "none"}, "notes_on_the_results": {"notes": ["The plasma frequency is 3.50 eV along b, 2.94 at 21° from the normal to the ab plane and 2.62 at 2° from [10−1], with a root mean square of 3.04. On their own k-mesh, these sums have 0.90 states per eV and atom at the Fermi level.", "The resistivity times λ is 12.4 × 10⁻¹⁶ Ω m² along b, 16.9 at 15° from the normal to the ab plane and 20.2 at 15° from a, with a harmonic mean of 15.8."]}, "run_times": {"this_property": ["r²SCAN single point with band energies, 5 runs (7 atoms, 375 k-points): from 8 s (bands at 148 k-points) to 15 s (bands at 1,130 k-points) on 16 vCPUs (AMD EPYC), summing to 53 s.", "BoltzTraP2, band interpolation and Boltzmann transport, 3 runs (7 atoms, 5 bands): from 4 s (148 irreducible k-points) to 9 s (1,130 irreducible k-points) on 4 vCPUs (AMD EPYC), summing to 17 s.", "Together these used 15 vCPU-minutes."]}}